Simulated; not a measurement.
{"formula": "La3Pt4As4", "space_group": "Immm", "property": "electric field gradients and quadrupole couplings", "method": {"name": "r²SCAN", "program": "dft", "known_error": "In our tests on 74 crystals, 83 quadrupole couplings of various elements lay typically 10% from the measured ones, and within 25% four times in five, though small ones can be far off."}, "notes": ["The gradients are for atoms at rest. Vzz is the tensor's principal value of largest size. A coupling is the size of eQVzz/h, for the isotope's tabulated quadrupole moment Q (Stone, IAEA, INDC(NDS)-0833, 2021). A site's number counts its element's sites in the structure's order.", "Spin–orbit coupling is left out, which can move the gradients at and beside Pt. In our tests it moved some heavy elements' by next to nothing, and Bi's in Bi₂Se₃ by over half."], "caution": "Some of these results are doubtful; see the notes after them.", "values": {"sites": {"La1": {"Vzz_1e21_V_per_m2": 7.94, "asymmetry": 0.24, "isotope": "139La", "quadrupole_coupling_size_MHz": 39.6, "highest_NQR_line_MHz": 8.43}, "La2": {"Vzz_1e21_V_per_m2": -1.2, "asymmetry": 0.86, "isotope": "139La", "quadrupole_coupling_size_MHz": 5.99, "highest_NQR_line_MHz": 1.18}, "Pt1": {"Vzz_1e21_V_per_m2": null}, "Pt2": {"Vzz_1e21_V_per_m2": null}, "As1": {"Vzz_1e21_V_per_m2": 19.0, "asymmetry": 0.53, "Vzz_axis": "along c (towards a neighbouring As)", "isotope": "75As", "quadrupole_coupling_size_MHz": 143, "highest_NQR_line_MHz": 74.6}, "As2": {"Vzz_1e21_V_per_m2": -5.59, "asymmetry": 0.56, "Vzz_axis": "along a", "isotope": "75As", "quadrupole_coupling_size_MHz": 42.0, "highest_NQR_line_MHz": 22.1}}}, "structure": {"cell": {"a": 4.287, "b": 4.378, "c": 25.111}, "sites": [["La", "2a", 0, 0, 0], ["La", "4j", 0.5, 0, 0.3491], ["Pt", "4i", 0, 0, 0.2545], ["Pt", "4j", 0.5, 0, 0.0949], ["As", "4i", 0, 0, 0.4481], ["As", "4j", 0.5, 0, 0.1939]], "relaxed_in": "r²SCAN", "starting_structure": "a calculated one from the Alexandria database"}, "ground_state": {"method": "r²SCAN", "program": "dft", "energy_above_hull_meV_per_atom": 103, "magnetic_order": "none"}, "notes_on_the_results": {"notes": ["In 10²¹ V/m², Vzz comes out as −2.15 (asymmetry 0.08) at Pt1 and +22.1 (asymmetry 0.26) at Pt2. That isn't given as a value, since it's what is left of large parts that cancel, on which our codes have disagreed.", "By Löwdin's projections, As1's p orbital along the axis of Vzz holds 1.03 electrons, and the two across it 1.34 each on average; As2's p orbital along the axis of Vzz holds 1.29 electrons, and the two across it 1.19 each on average. These counts move charge from anions to cations, so they compare only between sites with like neighbours, and to about 0.03 electron. In our tests such counts followed large changes of a gradient, but not always those of about 10%.", "At La1 and La2, a coarser mesh of k-points may change the gradient by up to a quarter, or by 0.04 × 10²¹ V/m² where it is small.", "Where the asymmetry is near 1, Vzz's sign and axis say little."]}, "run_times": {"this_property": ["r²SCAN single point with electric field gradients (11 atoms, 880 k-points): 24 s on 16 vCPUs (Intel Xeon).", "r²SCAN single point with electric field gradients (11 atoms, 400 k-points): 68 s on 4 vCPUs (Intel Xeon).", "r²SCAN single point (11 atoms, 400 k-points): 1.7 min on 4 vCPUs (Intel Xeon).", "Together these used 18 vCPU-minutes."]}}